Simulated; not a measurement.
{"formula": "Sm2Te3", "space_group": "Pnma", "property": "band gap under pressure", "method": {"name": "r²SCAN+rVV10, from cells of slightly less and more volume with the shape and atoms relaxed, at 0 K", "program": "our DFT code", "known_error": "In our tests of r²SCAN on nine mostly stiff crystals without moments, the gap's dE/d ln V was on average 1.0 eV from the measured one and its dE/dP 7 meV per GPa, though a soft crystal's error per GPa can be many times that; none of those tests used our PAW files with 4f in the core."}, "notes": ["With 4f held in the core, the band edges are those of the other electrons, and the real crystal may have a 4f level between them.", "Spin–orbit coupling is left out. With Te it can narrow the gap or close it, and change its slope.", "The remaining notes are on the crystal's structure and ground state.", "Sm is calculated as trivalent, with its 4f electrons held in the core, so their moment and levels are left out. Its PAW file is pslibrary's, regenerated with an added f projector that was set by agreement with VASP.", "Sm's empty 4f level may really lie below the conduction band, and narrow the gap.", "Without spin–orbit coupling, a narrow gap in r²SCAN+rVV10 of a compound of Sb, Te, Hg or Tl can be too wide as well as too narrow."], "caution": "The crystal's structure or ground state is in some doubt; see the notes after the results.", "structure": {"cell": {"a": 12.142, "b": 4.348, "c": 11.895}, "sites": [["Sm", "4c", 0.0172, 0.25, 0.1877], ["Sm", "4c", 0.1961, 0.25, 0.4979], ["Te", "4c", 0.1186, 0.25, 0.9431], ["Te", "4c", 0.2756, 0.25, 0.1969], ["Te", "4c", 0.4571, 0.25, 0.8763]], "relaxed_in": "r²SCAN+rVV10", "starting_structure": "a calculated one from the Materials Project"}, "values": {"gap_slope_with_pressure_meV_per_GPa": -55.6, "gap_slope_with_log_volume_eV": 3.12, "least_direct_gap_slope_with_log_volume_eV": 3.12, "hydrostatic_bulk_modulus_GPa": 56.2}, "ground_state": {"method": "r²SCAN+rVV10", "program": "our DFT code", "energy_above_hull_meV_per_atom": 0, "band_gap_eV": 0.14, "magnetic_order_without_4f_moments": "none"}, "notes_on_the_results": {"notes": ["With 1% less and more volume (steps of 0.01 in ln V), and the shape and atoms relaxed, the pressure changes by +0.57 and −0.55 GPa, which is a bulk modulus of 56.2 GPa. Each 1% of volume changes a by 0.25%, b by 0.31% and c by 0.44%.", "The r²SCAN+rVV10 gap changes by −31 meV when squeezed and by +31 meV when stretched, so dE/d ln V is 3.12 eV and dE/dP is −55.6 meV per GPa.", "The gap stays direct, so the least direct gap has nearly the same slope.", "The remaining notes are on the crystal's structure and ground state.", "Learned potentials relaxed some other structures of this formula and put them higher, and DFT didn't calculate them, so one may still be lower.", "A further run in VASP shows that spin–orbit coupling may open, close or invert a gap in the ground state."]}, "run_times": {"this_property": ["Our DFT code, r²SCAN+rVV10 relaxation in a fixed cell, 6 runs (20 atoms, 84 k-points): from 23 s (1 step) to 50 s (4 steps) on 16 vCPUs (AMD EPYC), summing to 3.4 min.", "Our DFT code, r²SCAN+rVV10 single point with band energies, 3 runs (20 atoms, 40 k-points, bands at 48 k-points): 19 to 30 s each on 16 vCPUs, summing to 70 s.", "Together these used 73 vCPU-minutes."]}}